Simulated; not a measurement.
{"material": "ScPd₂Ga on AlN(0001)", "family": "contacts to nitride semiconductors", "design": {"semiconductor": "AlN", "face": "(0001)", "contact": "ScPd2Ga"}, "name": "ScPd₂Ga on AlN(0001)", "semiconductor": "AlN", "semiconductor_face": "(0001)", "contact": "ScPd2Ga", "contact_structure": "relaxed from COD 1523491", "contact_space_group": "Fm-3m", "spin": "none, so any magnetic order is left out", "terminating_element": null, "segregated_element": null, "method": "Periodic cells of alternating semiconductor and contact, each with two interfaces and its own orientation of the contact, which takes the strain. The learned potential PET-MAD chose each cell's endings and arrangement. Our DFT code then relaxed all but the semiconductor's middle in r²SCAN (PAW, 480 eV). A barrier joins r²SCAN's Fermi level to the bulk's HSE06 band edges through the electrostatic potential in that middle, with spin–orbit coupling in the valence edge. It is the named face's, and the interface energy is the mean of that face's and the opposite one's. The interface energy is against the bulk semiconductor and the strained contact, whose strain energy is the learned potential's, at the chemical potentials given, which are in the middle of any range that is left free, and against the pure element for any added atoms. That with no reservoir has each cell at the potentials that favour it least, of those that the two crystals allow. A relaxation has settled once its forces are under 0.12 eV/Å and the next step promises under 0.03 eV, or once they are under 0.35 eV/Å and two steps have gained under 0.03 eV.", "check_against_measurements": {"summary": "This method failed its comparison with measurements on such contacts. Against published electron barriers of 13 contacts on GaN and AlN, it was 1.16 eV off (root mean square), though studies of n-type and p-type layers differ by more than that among themselves. Within one study, the difference between two contacts was 1.00 eV off, which is worse than the 0.42 eV of predicting none. AlGaN₂, BN, most compounds and interface energies are unchecked. That comparison came before the search was made to favour stoichiometric faces, and a rerun of most of its cases was still worse than predicting none. The calculated gaps of GaN and AlN are 3.15 and 5.61 eV, against a measured 3.43 (Liu et al., MRS Proceedings) and 6.02 (Physical Review B 82, 075208, 2010). So these values are this method's, and aren't known to be a real contact's.", "properties": {}}, "notes": ["on this polar face the barrier is rough, as the potential's slope in the semiconductor's middle is followed in a straight line to the face", "every interface is clean and at 0 K; the search lets the outer 3 to 4 Å of each crystal mix, which for a reactive metal can take up most or all of the contact, as that may be only 11 Å thick", "the search is short and can miss the lowest arrangement, and the barriers have no image lowering or band bending", "the k-mesh is shifted to leave out the zone's centre, so states at a band's very edge aren't sampled; a negative barrier means that the Fermi level lies in the band, and its size is rough", "VASP supplied the band edges' small steps from the k-mesh to the true extrema, and the spin–orbit shift", "in choosing the cells, any more or less N than a stoichiometric face has was priced at whichever end of the semiconductor's range of chemical potentials favours it least", "the search could add or remove outer atoms, so the element that meets the contact needn't be the one that usually ends this face"], "electron_barrier_eV": 2.9, "hole_barrier_eV": 2.71, "hse06_band_gap_eV": 5.61, "interface_energy_J_per_m2": 1.55, "interface_energy_with_no_reservoir_J_per_m2": 2.21, "values_are": "means over the cells", "cells_without_a_result": 0, "barrier_standard_error_eV": 0.19, "barrier_standard_error_is": "from the 0.27 eV by which such a contact's cells usually scatter", "chemical_potentials_against_the_elements_eV": {"Al": -1.63, "N": -1.63, "Sc": -1.2, "Pd": -0.6, "Ga": -1.2}, "cells": [{"contact_face": "(111)", "contact_strains_percent": [4.0, 4.0], "area_angstrom2": 75.2, "formula": "Al81Ga16N81Pd32Sc17", "electron_barrier_eV": 2.77, "hole_barrier_eV": 2.84, "interface_energy_J_per_m2": 1.64, "rough_electron_barrier_at_the_opposite_face_eV": 1.98, "k_mesh": [4, 4, 1], "largest_force_eV_per_angstrom": 0.118, "relaxation_settled": true, "thickest_mixed_layer_angstrom": 0.0, "contact_atoms": 65, "contact_atoms_over_3.6_angstrom_from_the_semiconductors": 45, "structure_from_the_learned_potential": {"lattice_angstrom": [[9.318, 0.0, 0.0], [-4.659, 8.069, 0.0], [-3.225, 4.37, 37.588]], "species": ["Pd", "Pd", "Pd", "Ga", "Pd", "Ga", "Ga", "Ga", "Pd", "Pd", "Pd", "Pd", "Sc", "Sc", "Sc", "Sc", "Sc", "N", "N", "N", "N", "N", "N", "N", "N", "N", "Al", "Al", "Al", "Al", "Al", "Al", "Al", "Al", "Al", "N", "N", "N", "N", "N", "N", "N", "N", "N", "Al", "Al", "Al", "Al", "Al", "Al", "Al", "Al", "Al", "N", "N", "N", "N", "N", "N", "N", "N", "N", "Al", "Al", "Al", "Al", "Al", "Al", "Al", "Al", "Al", "N", "N", "N", "N", "N", "N", "N", "N", "N", "Al", "Al", "Al", "Al", "Al", "Al", "Al", "Al", "Al", "N", "N", "N", "N", "N", "N", "N", "N", "N", "Al", "Al", "Al", "Al", "Al", "Al", "Al", "Al", "Al", "N", "N", "N", "N", "N", "N", "N", "N", "N", "Al", "Al", "Al", "Al", "Al", "Al", "Al", "Al", "Al", "N", "N", "N", "N", "N", "N", "N", "N", "N", "Al", "Al", "Al", "Al", "Al", "Al", "Al", "Al", "Al", "N", "N", "N", "N", "N", "N", "N", "N", "N", "Al", "Al", "Al", "Al", "Al", "Al", "Al", "Al", "Al", "N", "N", "N", "N", "N", "N", "N", "N", "N", "Al", "Al", "Al", "Al", "Al", "Al", "Al", "Al", "Al", "Pd", "Pd", "Pd", "Pd", "Pd", "Pd", "Pd", "Ga", "Ga", "Ga", "Ga", "Pd", "Sc", "Sc", "Sc", "Sc", "Pd", "Pd", "Pd", "Pd", "Ga", "Ga", "Ga", "Ga", "Pd", "Pd", "Pd", "Pd", "Sc", "Sc", "Sc", "Sc", "Pd", "Pd", "Pd", "Pd", "Ga", "Ga", "Ga", "Ga", "Pd", "Pd", "Pd", "Pd", "Sc", "Sc", "Sc", "Sc"], "cartesian_positions_angstrom": [[0.028, 4.372, -14.843], [4.654, 4.704, -14.93], [2.528, 0.428, -14.335], [4.663, 2.058, -14.412], [6.77, 0.424, -14.326], [0.004, 1.819, -14.116], [-2.348, 5.784, -13.894], [2.348, 5.786, -13.863], [4.655, 7.189, -13.397], [-0.007, 6.634, -13.128], [6.844, 3.152, -13.346], [2.484, 3.156, -13.352], [-0.001, 3.881, -12.006], [4.665, 4.687, -12.012], [1.545, 0.921, -11.849], [7.776, 0.922, -11.852], [4.66, 1.017, -11.847], [3.097, 0.1, -10.422], [6.219, 0.101, -10.422], [-0.001, 0.078, -10.384], [1.507, 2.661, -10.354], [-0.0, 5.287, -10.351], [-1.507, 2.662, -10.354], [6.103, 5.311, -10.282], [3.212, 5.311, -10.28], [4.659, 2.691, -10.306], [-0.0, 7.104, -9.79], [-3.13, 7.099, -9.731], [3.129, 7.1, -9.732], [1.624, 4.482, -9.708], [-1.624, 4.482, -9.708], [3.088, 1.874, -9.615], [6.231, 1.874, -9.614], [0.0, 1.835, -9.565], [4.657, 4.442, -9.46], [-0.001, 7.17, -7.881], [-3.106, 7.171, -7.838], [3.106, 7.173, -7.838], [1.563, 4.476, -7.806], [-1.564, 4.477, -7.807], [3.103, 1.804, -7.762], [6.215, 1.803, -7.762], [-0.001, 1.798, -7.727], [4.658, 4.464, -7.646], [-0.0, 5.377, -7.214], [-1.55, 8.058, -7.201], [1.549, 8.057, -7.201], [4.659, 8.057, -7.174], [3.087, 5.39, -7.148], [-3.088, 5.389, -7.147], [1.554, 2.704, -7.135], [-1.556, 2.705, -7.135], [4.659, 2.667, -7.099], [-0.0, -0.008, -5.291], [-1.555, 2.693, -5.267], [-3.097, 5.387, -5.273], [3.108, -0.006, -5.31], [1.555, 2.693, -5.267], [-0.0, 5.382, -5.315], [6.209, -0.006, -5.31], [4.658, 2.677, -5.245], [3.097, 5.386, -5.274], [3.102, 7.174, -4.668], [6.215, 1.783, -4.662], [4.659, 4.486, -4.67], [-3.103, 7.175, -4.668], [-0.0, 1.79, -4.668], [-1.548, 4.489, -4.666], [-0.0, 7.169, -4.679], [3.102, 1.783, -4.662], [1.547, 4.489, -4.666], [3.106, 7.173, -2.781], [6.212, 1.793, -2.781], [4.659, 4.483, -2.781], [-3.106, 7.173, -2.781], [0.0, 1.793, -2.781], [-1.553, 4.483, -2.781], [0.0, 7.173, -2.781], [3.106, 1.793, -2.781], [1.553, 4.483, -2.781], [0.0, 0.0, -2.193], [-1.553, 2.69, -2.193], [-3.106, 5.38, -2.193], [3.106, 0.0, -2.193], [1.553, 2.69, -2.193], [0.0, 5.38, -2.193], [6.212, 0.0, -2.193], [4.659, 2.69, -2.193], [3.106, 5.38, -2.193], [0.0, 0.0, -0.294], [-1.553, 2.69, -0.294], [-3.106, 5.38, -0.294], [3.106, 0.0, -0.294], [1.553, 2.69, -0.294], [0.0, 5.38, -0.294], [6.212, 0.0, -0.294], [4.659, 2.69, -0.294], [3.106, 5.38, -0.294], [3.106, 7.173, 0.294], [6.212, 1.793, 0.294], [4.659, 4.483, 0.294], [-3.106, 7.173, 0.294], [0.0, 1.793, 0.294], [-1.553, 4.483, 0.294], [0.0, 7.173, 0.294], [3.106, 1.793, 0.294], [1.553, 4.483, 0.294], [3.106, 7.173, 2.193], [6.212, 1.793, 2.193], [4.659, 4.483, 2.193], [-3.106, 7.173, 2.193], [0.0, 1.793, 2.193], [-1.553, 4.483, 2.193], [0.0, 7.173, 2.193], [3.106, 1.793, 2.193], [1.553, 4.483, 2.193], [0.0, 0.0, 2.781], [-1.553, 2.69, 2.781], [-3.106, 5.38, 2.781], [3.106, 0.0, 2.781], [1.553, 2.69, 2.781], [0.0, 5.38, 2.781], [6.212, 0.0, 2.781], [4.659, 2.69, 2.781], [3.106, 5.38, 2.781], [0.002, -0.001, 4.691], [-1.554, 2.691, 4.69], [-3.106, 5.38, 4.69], [3.104, -0.002, 4.691], [1.553, 2.69, 4.689], [-0.001, 5.381, 4.691], [6.212, -0.0, 4.687], [4.66, 2.691, 4.69], [3.107, 5.38, 4.691], [3.105, 7.175, 5.262], [6.212, 1.792, 5.262], [4.661, 4.485, 5.265], [-3.106, 7.17, 5.269], [-0.001, 1.793, 5.258], [-1.555, 4.485, 5.265], [0.001, 7.175, 5.262], [3.107, 1.793, 5.258], [1.552, 4.484, 5.26], [3.106, 1.793, 7.17], [1.553, 4.487, 7.175], [0.0, 1.793, 7.172], [6.213, 1.791, 7.178], [0.004, 7.178, 7.178], [3.103, 7.178, 7.177], [-1.557, 4.486, 7.185], [-3.105, 7.169, 7.193], [4.664, 4.485, 7.184], [3.11, 0.003, 7.738], [-0.002, 5.385, 7.734], [1.553, 2.69, 7.719], [4.659, 2.688, 7.734], [9.314, 0.003, 7.738], [3.108, 5.385, 7.733], [7.766, 2.689, 7.736], [1.554, 8.072, 7.752], [6.212, 5.377, 7.762], [3.111, 0.005, 9.669], [-0.001, 5.39, 9.659], [9.312, 0.004, 9.669], [3.104, 5.39, 9.656], [4.657, 2.681, 9.658], [7.766, 2.682, 9.662], [1.552, 2.687, 9.65], [1.553, 8.071, 9.691], [6.21, 5.37, 9.726], [4.645, 4.471, 10.282], [-1.544, 4.473, 10.287], [-3.106, 7.172, 10.257], [0.007, 1.798, 10.256], [1.552, 4.479, 10.219], [-0.018, 7.167, 10.292], [3.097, 1.799, 10.26], [3.122, 7.165, 10.295], [6.21, 1.821, 10.277], [1.549, 8.156, 12.243], [1.548, 0.553, 12.304], [-0.141, 3.696, 12.253], [3.242, 3.703, 12.243], [-0.894, 6.668, 12.74], [3.988, 6.662, 12.743], [6.22, 2.951, 12.718], [6.217, 5.484, 12.972], [4.014, 1.288, 13.091], [1.544, 5.625, 12.966], [8.406, 1.287, 13.089], [1.571, 2.628, 14.19], [-3.097, 8.031, 14.81], [1.552, 8.091, 14.829], [4.019, 4.059, 14.649], [-0.794, 4.081, 14.687], [1.694, 5.269, 15.487], [3.842, 1.392, 15.735], [6.275, 5.346, 15.58], [8.583, 1.334, 15.712], [-0.802, 6.853, 16.343], [1.524, 2.867, 16.671], [3.907, 6.803, 16.31], [6.219, 2.831, 16.41], [-3.16, 8.42, 17.578], [-0.806, 4.332, 17.402], [1.437, 8.548, 17.533], [3.865, 4.294, 17.382], [8.491, 1.742, 18.398], [6.165, 5.717, 18.23], [3.792, 1.751, 18.457], [1.522, 5.833, 18.031], [-0.815, 7.086, 18.965], [1.462, 3.318, 19.221], [3.827, 7.101, 18.949], [6.164, 3.098, 19.048], [-3.213, 8.913, 20.165], [-0.813, 4.715, 20.09], [1.487, 8.714, 20.108], [3.724, 4.722, 20.072], [8.354, 2.288, 21.07], [6.113, 6.376, 20.84], [3.725, 2.312, 21.116], [1.464, 6.093, 20.659], [6.078, 3.724, 21.68], [3.784, 7.507, 21.69], [1.409, 3.528, 21.98], [-0.872, 7.517, 21.676]]}, "structure_relaxed_in_r2scan": {"lattice_angstrom": [[9.318, 0.0, 0.0], [-4.659, 8.069, 0.0], [-3.233, 4.315, 37.586]], "species": ["Pd", "Pd", "Pd", "Ga", "Pd", "Ga", "Ga", "Ga", "Pd", "Pd", "Pd", "Pd", "Sc", "Sc", "Sc", "Sc", "Sc", "N", "N", "N", "N", "N", "N", "N", "N", "N", "Al", "Al", "Al", "Al", "Al", "Al", "Al", "Al", "Al", "N", "N", "N", "N", "N", "N", "N", "N", "N", "Al", "Al", "Al", "Al", "Al", "Al", "Al", "Al", "Al", "N", "N", "N", "N", "N", "N", "N", "N", "N", "Al", "Al", "Al", "Al", "Al", "Al", "Al", "Al", "Al", "N", "N", "N", "N", "N", "N", "N", "N", "N", "Al", "Al", "Al", "Al", "Al", "Al", "Al", "Al", "Al", "N", "N", "N", "N", "N", "N", "N", "N", "N", "Al", "Al", "Al", "Al", "Al", "Al", "Al", "Al", "Al", "N", "N", "N", "N", "N", "N", "N", "N", "N", "Al", "Al", "Al", "Al", "Al", "Al", "Al", "Al", "Al", "N", "N", "N", "N", "N", "N", "N", "N", "N", "Al", "Al", "Al", "Al", "Al", "Al", "Al", "Al", "Al", "N", "N", "N", "N", "N", "N", "N", "N", "N", "Al", "Al", "Al", "Al", "Al", "Al", "Al", "Al", "Al", "N", "N", "N", "N", "N", "N", "N", "N", "N", "Al", "Al", "Al", "Al", "Al", "Al", "Al", "Al", "Al", "Pd", "Pd", "Pd", "Pd", "Pd", "Pd", "Pd", "Ga", "Ga", "Ga", "Ga", "Pd", "Sc", "Sc", "Sc", "Sc", "Pd", "Pd", "Pd", "Pd", "Ga", "Ga", "Ga", "Ga", "Pd", "Pd", "Pd", "Pd", "Sc", "Sc", "Sc", "Sc", "Pd", "Pd", "Pd", "Pd", "Ga", "Ga", "Ga", "Ga", "Pd", "Pd", "Pd", "Pd", "Sc", "Sc", "Sc", "Sc"], "cartesian_positions_angstrom": [[0.043, 4.367, -14.83], [4.664, 4.679, -14.966], [2.525, 0.43, -14.269], [4.666, 2.076, -14.382], [6.77, 0.427, -14.264], [0.002, 1.826, -14.069], [-2.345, 5.799, -13.883], [2.345, 5.785, -13.885], [4.649, 7.128, -13.35], [-0.002, 6.599, -13.097], [6.809, 3.178, -13.28], [2.534, 3.163, -13.27], [0.001, 3.855, -11.99], [4.667, 4.678, -12.079], [1.536, 0.88, -11.865], [7.782, 0.886, -11.871], [4.656, 0.97, -11.882], [3.094, 0.095, -10.371], [6.221, 0.096, -10.377], [-0.001, 0.073, -10.321], [1.505, 2.67, -10.304], [-0.0, 5.296, -10.303], [-1.505, 2.669, -10.305], [6.115, 5.322, -10.217], [3.202, 5.322, -10.216], [4.659, 2.688, -10.273], [-0.001, 7.11, -9.782], [-3.129, 7.105, -9.709], [3.128, 7.106, -9.712], [1.62, 4.486, -9.696], [-1.621, 4.486, -9.696], [3.088, 1.872, -9.617], [6.229, 1.872, -9.618], [-0.0, 1.832, -9.565], [4.658, 4.445, -9.472], [-0.002, 7.172, -7.846], [-3.105, 7.174, -7.794], [3.106, 7.177, -7.796], [1.561, 4.476, -7.77], [-1.56, 4.478, -7.771], [3.103, 1.806, -7.739], [6.216, 1.804, -7.74], [-0.001, 1.799, -7.703], [4.658, 4.462, -7.631], [0.001, 5.378, -7.215], [-1.55, 8.063, -7.203], [1.548, 8.061, -7.204], [4.659, 8.061, -7.175], [3.091, 5.388, -7.159], [-3.092, 5.386, -7.158], [1.554, 2.704, -7.142], [-1.555, 2.705, -7.142], [4.66, 2.67, -7.111], [-0.0, -0.005, -5.275], [-1.555, 2.692, -5.255], [-3.099, 5.387, -5.26], [3.109, -0.004, -5.293], [1.554, 2.692, -5.254], [-0.0, 5.383, -5.295], [6.209, -0.003, -5.293], [4.659, 2.677, -5.236], [3.099, 5.387, -5.261], [3.102, 7.175, -4.679], [6.214, 1.785, -4.672], [4.659, 4.486, -4.683], [-3.102, 7.175, -4.68], [0.0, 1.791, -4.678], [-1.548, 4.489, -4.678], [0.0, 7.17, -4.688], [3.103, 1.785, -4.672], [1.548, 4.489, -4.678], [3.106, 7.173, -2.781], [6.212, 1.793, -2.781], [4.659, 4.483, -2.781], [-3.106, 7.173, -2.781], [0.0, 1.793, -2.781], [-1.553, 4.483, -2.781], [0.0, 7.173, -2.781], [3.106, 1.793, -2.781], [1.553, 4.483, -2.781], [0.0, 0.0, -2.193], [-1.553, 2.69, -2.193], [-3.106, 5.38, -2.193], [3.106, 0.0, -2.193], [1.553, 2.69, -2.193], [0.0, 5.38, -2.193], [6.212, 0.0, -2.193], [4.659, 2.69, -2.193], [3.106, 5.38, -2.193], [0.0, 0.0, -0.294], [-1.553, 2.69, -0.294], [-3.106, 5.38, -0.294], [3.106, 0.0, -0.294], [1.553, 2.69, -0.294], [0.0, 5.38, -0.294], [6.212, 0.0, -0.294], [4.659, 2.69, -0.294], [3.106, 5.38, -0.294], [3.106, 7.173, 0.294], [6.212, 1.793, 0.294], [4.659, 4.483, 0.294], [-3.106, 7.173, 0.294], [0.0, 1.793, 0.294], [-1.553, 4.483, 0.294], [0.0, 7.173, 0.294], [3.106, 1.793, 0.294], [1.553, 4.483, 0.294], [3.106, 7.173, 2.193], [6.212, 1.793, 2.193], [4.659, 4.483, 2.193], [-3.106, 7.173, 2.193], [0.0, 1.793, 2.193], [-1.553, 4.483, 2.193], [0.0, 7.173, 2.193], [3.106, 1.793, 2.193], [1.553, 4.483, 2.193], [0.0, 0.0, 2.781], [-1.553, 2.69, 2.781], [-3.106, 5.38, 2.781], [3.106, 0.0, 2.781], [1.553, 2.69, 2.781], [0.0, 5.38, 2.781], [6.212, 0.0, 2.781], [4.659, 2.69, 2.781], [3.106, 5.38, 2.781], [0.003, -0.001, 4.679], [-1.554, 2.692, 4.677], [-3.104, 5.38, 4.675], [3.105, -0.002, 4.678], [1.554, 2.69, 4.675], [-0.001, 5.381, 4.678], [6.213, -0.0, 4.674], [4.662, 2.692, 4.677], [3.108, 5.38, 4.678], [3.106, 7.175, 5.276], [6.213, 1.791, 5.275], [4.664, 4.486, 5.279], [-3.104, 7.168, 5.282], [-0.0, 1.793, 5.269], [-1.555, 4.486, 5.28], [0.003, 7.175, 5.276], [3.108, 1.793, 5.268], [1.554, 4.486, 5.271], [3.108, 1.794, 7.16], [1.555, 4.489, 7.166], [0.002, 1.793, 7.163], [6.215, 1.79, 7.17], [0.007, 7.177, 7.173], [3.104, 7.177, 7.172], [-1.557, 4.487, 7.179], [-3.103, 7.167, 7.185], [4.668, 4.486, 7.178], [3.111, 0.005, 7.762], [-0.001, 5.384, 7.764], [1.555, 2.692, 7.739], [4.661, 2.689, 7.758], [9.318, 0.001, 7.762], [3.112, 5.383, 7.763], [7.767, 2.69, 7.761], [1.556, 8.072, 7.783], [6.214, 5.377, 7.804], [3.113, 0.012, 9.659], [-0.0, 5.39, 9.66], [9.318, 0.004, 9.661], [3.111, 5.386, 9.658], [4.66, 2.682, 9.649], [7.768, 2.684, 9.657], [1.554, 2.69, 9.636], [1.557, 8.071, 9.697], [6.216, 5.372, 9.737], [4.647, 4.461, 10.341], [-1.532, 4.466, 10.352], [-3.098, 7.182, 10.304], [0.011, 1.799, 10.267], [1.555, 4.481, 10.251], [-0.027, 7.164, 10.313], [3.1, 1.808, 10.277], [3.136, 7.16, 10.315], [6.212, 1.834, 10.299], [1.532, 8.156, 12.249], [1.53, 0.621, 12.319], [-0.064, 3.636, 12.288], [3.196, 3.678, 12.29], [-0.919, 6.689, 12.713], [3.966, 6.679, 12.726], [6.213, 2.964, 12.684], [6.201, 5.483, 12.993], [4.035, 1.276, 13.069], [1.53, 5.641, 12.977], [8.367, 1.274, 13.08], [1.598, 2.601, 14.256], [-3.108, 7.99, 14.798], [1.552, 8.081, 14.806], [4.049, 4.024, 14.689], [-0.743, 4.06, 14.714], [1.777, 5.287, 15.492], [3.862, 1.306, 15.706], [6.337, 5.289, 15.558], [8.601, 1.288, 15.701], [-0.865, 6.854, 16.406], [1.47, 2.912, 16.698], [3.881, 6.818, 16.372], [6.188, 2.835, 16.446], [-3.202, 8.462, 17.568], [-0.876, 4.357, 17.444], [1.398, 8.529, 17.522], [3.802, 4.363, 17.439], [8.443, 1.735, 18.388], [6.126, 5.737, 18.229], [3.762, 1.77, 18.404], [1.47, 5.787, 18.077], [-0.868, 7.095, 19.012], [1.432, 3.206, 19.257], [3.802, 7.078, 18.998], [6.117, 3.08, 19.072], [-3.247, 8.822, 20.158], [-0.851, 4.701, 20.136], [1.458, 8.711, 20.078], [3.694, 4.692, 20.1], [8.335, 2.283, 21.073], [6.074, 6.3, 20.875], [3.699, 2.277, 21.092], [1.408, 6.171, 20.694], [6.052, 3.669, 21.72], [3.756, 7.467, 21.729], [1.398, 3.503, 22.006], [-0.902, 7.451, 21.733]]}}, {"contact_face": "(111)", "contact_strains_percent": [5.9, 5.9], "area_angstrom2": 58.5, "formula": "Al63Ga9N63Pd21Sc13", "electron_barrier_eV": 3.03, "hole_barrier_eV": 2.58, "interface_energy_J_per_m2": 1.46, "rough_electron_barrier_at_the_opposite_face_eV": 1.91, "k_mesh": [4, 4, 1], "largest_force_eV_per_angstrom": 0.093, "relaxation_settled": true, "thickest_mixed_layer_angstrom": 0.0, "contact_atoms": 43, "contact_atoms_over_3.6_angstrom_from_the_semiconductors": 27, "structure_from_the_learned_potential": {"lattice_angstrom": [[-1.553, 8.069, 0.0], [-6.212, -5.38, 0.0], [-0.583, 0.388, 35.674]], "species": ["Pd", "Pd", "Ga", "Ga", "Ga", "Pd", "Pd", "Pd", "Pd", "Sc", "Sc", "Sc", "Sc", "N", "N", "N", "N", "N", "N", "N", "Al", "Al", "Al", "Al", "Al", "Al", "Al", "N", "N", "N", "N", "N", "N", "N", "Al", "Al", "Al", "Al", "Al", "Al", "Al", "N", "N", "N", "N", "N", "N", "N", "Al", "Al", "Al", "Al", "Al", "Al", "Al", "N", "N", "N", "N", "N", "N", "N", "Al", "Al", "Al", "Al", "Al", "Al", "Al", "N", "N", "N", "N", "N", "N", "N", "Al", "Al", "Al", "Al", "Al", "Al", "Al", "N", "N", "N", "N", "N", "N", "N", "Al", "Al", "Al", "Al", "Al", "Al", "Al", "N", "N", "N", "N", "N", "N", "N", "Al", "Al", "Al", "Al", "Al", "Al", "Al", "N", "N", "N", "N", "N", "N", "N", "Al", "Al", "Al", "Al", "Al", "Al", "Al", "N", "N", "N", "N", "N", "N", "N", "Al", "Al", "Al", "Al", "Al", "Al", "Al", "Pd", "Pd", "Pd", "Pd", "Pd", "Pd", "Sc", "Sc", "Sc", "Ga", "Ga", "Ga", "Pd", "Pd", "Pd", "Sc", "Sc", "Sc", "Pd", "Pd", "Pd", "Ga", "Ga", "Ga", "Pd", "Pd", "Pd", "Sc", "Sc", "Sc"], "cartesian_positions_angstrom": [[-5.784, -3.581, -15.089], [-4.219, 0.803, -15.02], [-6.92, 1.661, -14.257], [-2.098, 2.403, -14.296], [-3.846, -1.796, -14.162], [-2.801, 5.182, -14.079], [-1.831, -0.06, -13.422], [-5.094, 3.206, -13.299], [-6.381, -1.087, -13.372], [-5.691, -3.526, -12.218], [-4.454, 0.574, -12.096], [-1.571, 6.39, -11.772], [-2.906, 3.514, -11.772], [-3.006, 5.343, -10.405], [-6.195, 0.109, -10.386], [-4.522, 2.697, -10.382], [-1.561, 8.054, -10.352], [-3.217, -0.008, -10.326], [-4.765, -2.768, -10.322], [-1.558, 2.696, -10.269], [-4.692, 4.51, -9.756], [-1.652, -0.872, -9.718], [-4.717, -0.97, -9.695], [-6.124, 1.889, -9.67], [-1.45, 4.486, -9.6], [-3.077, 1.735, -9.598], [-6.272, -3.628, -9.571], [-4.653, 4.491, -7.849], [-1.569, -0.901, -7.832], [-6.193, 1.815, -7.798], [-4.68, -0.913, -7.804], [-1.532, 4.493, -7.757], [-3.1, 1.784, -7.742], [-6.229, -3.604, -7.73], [-3.112, 5.382, -7.186], [-3.122, -0.019, -7.166], [-4.656, -2.7, -7.172], [-4.649, 2.71, -7.163], [-1.562, 8.047, -7.163], [-6.194, 0.018, -7.154], [-1.556, 2.692, -7.128], [-4.654, -2.694, -5.291], [-6.206, 0.006, -5.281], [-3.108, -0.008, -5.288], [-4.66, 2.697, -5.285], [-0.004, -0.012, -5.286], [-1.554, 2.692, -5.264], [-3.11, 5.38, -5.301], [-6.21, -3.592, -4.671], [-1.553, 4.489, -4.669], [-4.659, -0.901, -4.667], [-6.21, 1.796, -4.666], [-1.557, -0.901, -4.668], [-3.109, 1.79, -4.669], [-4.657, 4.486, -4.667], [-6.212, -3.586, -2.781], [-1.553, 4.483, -2.781], [-4.659, -0.897, -2.781], [-6.212, 1.793, -2.781], [-1.553, -0.897, -2.781], [-3.106, 1.793, -2.781], [-4.659, 4.483, -2.781], [-4.659, -2.69, -2.193], [-6.212, 0.0, -2.193], [-3.106, 0.0, -2.193], [-4.659, 2.69, -2.193], [0.0, 0.0, -2.193], [-1.553, 2.69, -2.193], [-3.106, 5.38, -2.193], [-4.659, -2.69, -0.294], [-6.212, 0.0, -0.294], [-3.106, 0.0, -0.294], [-4.659, 2.69, -0.294], [0.0, 0.0, -0.294], [-1.553, 2.69, -0.294], [-3.106, 5.38, -0.294], [-6.212, -3.586, 0.294], [-1.553, 4.483, 0.294], [-4.659, -0.897, 0.294], [-6.212, 1.793, 0.294], [-1.553, -0.897, 0.294], [-3.106, 1.793, 0.294], [-4.659, 4.483, 0.294], [-6.212, -3.586, 2.193], [-1.553, 4.483, 2.193], [-4.659, -0.897, 2.193], [-6.212, 1.793, 2.193], [-1.553, -0.897, 2.193], [-3.106, 1.793, 2.193], [-4.659, 4.483, 2.193], [-4.659, -2.69, 2.781], [-6.212, 0.0, 2.781], [-3.106, 0.0, 2.781], [-4.659, 2.69, 2.781], [0.0, 0.0, 2.781], [-1.553, 2.69, 2.781], [-3.106, 5.38, 2.781], [-4.651, -2.695, 4.683], [-6.212, -0.001, 4.684], [-3.111, 0.001, 4.691], [-4.657, 2.698, 4.683], [0.0, -0.004, 4.694], [-1.55, 2.694, 4.692], [-3.115, 5.376, 4.683], [-6.202, -3.583, 5.255], [-1.56, 4.496, 5.262], [-4.665, -0.908, 5.263], [-6.197, 1.792, 5.26], [-1.559, -0.906, 5.257], [-3.111, 1.8, 5.258], [-4.659, 4.483, 5.292], [-6.197, -3.583, 7.161], [-3.113, 1.807, 7.165], [-1.565, -0.911, 7.165], [-6.18, 1.791, 7.168], [-1.568, 4.51, 7.171], [-4.672, -0.92, 7.173], [-4.655, 4.485, 7.232], [-7.757, 2.675, 7.663], [-1.545, 2.708, 7.68], [-3.124, 0.003, 7.69], [-6.211, -0.002, 7.74], [-4.651, 2.693, 7.804], [-4.66, -2.696, 7.803], [-3.109, 5.387, 7.811], [-1.545, 8.026, 9.546], [-1.52, 2.724, 9.571], [-3.15, 0.017, 9.585], [-6.209, -0.005, 9.655], [-4.629, 2.678, 9.786], [-4.686, -2.718, 9.786], [-3.11, 5.42, 9.81], [-6.274, -3.68, 10.171], [-1.59, -0.791, 10.189], [-3.003, 1.795, 10.202], [-6.24, 1.781, 10.274], [-1.529, 4.468, 10.315], [-4.657, -0.879, 10.311], [-4.665, 4.479, 10.492], [-1.594, 0.852, 12.306], [-2.113, 3.437, 12.703], [-6.257, -0.053, 12.489], [-6.84, 2.673, 12.624], [-3.669, -0.956, 12.756], [-4.621, 4.464, 13.116], [-2.593, 6.183, 12.97], [-5.663, -2.723, 12.973], [-4.272, 1.749, 12.986], [-0.975, 4.543, 14.707], [-2.409, 0.042, 14.712], [-5.923, 3.346, 14.91], [-5.178, 0.786, 15.395], [-0.56, 1.776, 15.318], [-3.433, 5.499, 15.515], [-1.479, 7.181, 16.499], [-3.071, 2.75, 16.043], [-4.531, -1.833, 16.082], [-2.725, 0.044, 17.142], [-5.295, 3.812, 17.279], [-0.93, 4.305, 17.141], [-4.958, 1.101, 18.028], [-0.256, 1.924, 17.981], [-3.437, 5.536, 18.054], [-0.801, 7.81, 19.024], [-2.755, 2.614, 18.792], [-4.666, -1.445, 18.847], [-2.189, -0.001, 19.744], [-5.111, 4.108, 19.947], [-0.987, 4.886, 19.741]]}, "structure_relaxed_in_r2scan": {"lattice_angstrom": [[-1.553, 8.069, 0.0], [-6.212, -5.38, 0.0], [-0.715, 0.317, 35.674]], "species": ["Pd", "Pd", "Ga", "Ga", "Ga", "Pd", "Pd", "Pd", "Pd", "Sc", "Sc", "Sc", "Sc", "N", "N", "N", "N", "N", "N", "N", "Al", "Al", "Al", "Al", "Al", "Al", "Al", "N", "N", "N", "N", "N", "N", "N", "Al", "Al", "Al", "Al", "Al", "Al", "Al", "N", "N", "N", "N", "N", "N", "N", "Al", "Al", "Al", "Al", "Al", "Al", "Al", "N", "N", "N", "N", "N", "N", "N", "Al", "Al", "Al", "Al", "Al", "Al", "Al", "N", "N", "N", "N", "N", "N", "N", "Al", "Al", "Al", "Al", "Al", "Al", "Al", "N", "N", "N", "N", "N", "N", "N", "Al", "Al", "Al", "Al", "Al", "Al", "Al", "N", "N", "N", "N", "N", "N", "N", "Al", "Al", "Al", "Al", "Al", "Al", "Al", "N", "N", "N", "N", "N", "N", "N", "Al", "Al", "Al", "Al", "Al", "Al", "Al", "N", "N", "N", "N", "N", "N", "N", "Al", "Al", "Al", "Al", "Al", "Al", "Al", "Pd", "Pd", "Pd", "Pd", "Pd", "Pd", "Sc", "Sc", "Sc", "Ga", "Ga", "Ga", "Pd", "Pd", "Pd", "Sc", "Sc", "Sc", "Pd", "Pd", "Pd", "Ga", "Ga", "Ga", "Pd", "Pd", "Pd", "Sc", "Sc", "Sc"], "cartesian_positions_angstrom": [[-5.656, -3.521, -15.137], [-4.078, 0.849, -15.029], [-6.863, 1.715, -14.201], [-1.968, 2.402, -14.248], [-3.796, -1.75, -14.143], [-2.744, 5.227, -13.965], [-1.813, -0.034, -13.339], [-5.051, 3.216, -13.33], [-6.351, -1.141, -13.289], [-5.62, -3.586, -12.276], [-4.408, 0.578, -12.183], [-1.573, 6.384, -11.762], [-2.935, 3.515, -11.78], [-3.01, 5.349, -10.356], [-6.205, 0.102, -10.333], [-4.528, 2.704, -10.289], [-1.553, 8.051, -10.312], [-3.206, -0.003, -10.287], [-4.752, -2.768, -10.284], [-1.573, 2.702, -10.216], [-4.69, 4.514, -9.73], [-1.647, -0.868, -9.71], [-4.714, -0.962, -9.711], [-6.12, 1.88, -9.659], [-1.46, 4.484, -9.588], [-3.083, 1.738, -9.583], [-6.27, -3.617, -9.588], [-4.649, 4.496, -7.803], [-1.567, -0.899, -7.801], [-6.194, 1.817, -7.764], [-4.68, -0.91, -7.782], [-1.534, 4.495, -7.724], [-3.099, 1.781, -7.707], [-6.229, -3.603, -7.718], [-3.109, 5.386, -7.183], [-3.123, -0.021, -7.171], [-4.659, -2.697, -7.183], [-4.647, 2.711, -7.166], [-1.561, 8.051, -7.17], [-6.192, 0.019, -7.16], [-1.554, 2.69, -7.137], [-4.656, -2.691, -5.279], [-6.204, 0.006, -5.267], [-3.107, -0.009, -5.272], [-4.659, 2.698, -5.268], [-0.004, -0.009, -5.273], [-1.551, 2.692, -5.252], [-3.107, 5.382, -5.281], [-6.208, -3.59, -4.68], [-1.552, 4.489, -4.678], [-4.658, -0.901, -4.676], [-6.21, 1.797, -4.677], [-1.555, -0.9, -4.676], [-3.108, 1.79, -4.681], [-4.658, 4.487, -4.677], [-6.212, -3.586, -2.781], [-1.553, 4.483, -2.781], [-4.659, -0.897, -2.781], [-6.212, 1.793, -2.781], [-1.553, -0.897, -2.781], [-3.106, 1.793, -2.781], [-4.659, 4.483, -2.781], [-4.659, -2.69, -2.193], [-6.212, 0.0, -2.193], [-3.106, 0.0, -2.193], [-4.659, 2.69, -2.193], [0.0, 0.0, -2.193], [-1.553, 2.69, -2.193], [-3.106, 5.38, -2.193], [-4.659, -2.69, -0.294], [-6.212, 0.0, -0.294], [-3.106, 0.0, -0.294], [-4.659, 2.69, -0.294], [0.0, 0.0, -0.294], [-1.553, 2.69, -0.294], [-3.106, 5.38, -0.294], [-6.212, -3.586, 0.294], [-1.553, 4.483, 0.294], [-4.659, -0.897, 0.294], [-6.212, 1.793, 0.294], [-1.553, -0.897, 0.294], [-3.106, 1.793, 0.294], [-4.659, 4.483, 0.294], [-6.212, -3.586, 2.193], [-1.553, 4.483, 2.193], [-4.659, -0.897, 2.193], [-6.212, 1.793, 2.193], [-1.553, -0.897, 2.193], [-3.106, 1.793, 2.193], [-4.659, 4.483, 2.193], [-4.659, -2.69, 2.781], [-6.212, 0.0, 2.781], [-3.106, 0.0, 2.781], [-4.659, 2.69, 2.781], [0.0, 0.0, 2.781], [-1.553, 2.69, 2.781], [-3.106, 5.38, 2.781], [-4.652, -2.695, 4.674], [-6.211, -0.001, 4.674], [-3.111, 0.0, 4.678], [-4.657, 2.697, 4.674], [0.001, -0.004, 4.679], [-1.55, 2.694, 4.679], [-3.115, 5.376, 4.673], [-6.203, -3.584, 5.267], [-1.561, 4.495, 5.271], [-4.664, -0.908, 5.275], [-6.199, 1.793, 5.271], [-1.558, -0.905, 5.268], [-3.111, 1.799, 5.268], [-4.659, 4.482, 5.304], [-6.198, -3.584, 7.158], [-3.115, 1.805, 7.16], [-1.564, -0.911, 7.159], [-6.182, 1.793, 7.163], [-1.568, 4.508, 7.162], [-4.67, -0.921, 7.17], [-4.656, 4.484, 7.224], [-7.759, 2.675, 7.699], [-1.547, 2.707, 7.705], [-3.122, 0.002, 7.718], [-6.212, -0.002, 7.757], [-4.652, 2.691, 7.826], [-4.662, -2.699, 7.828], [-3.108, 5.387, 7.832], [-1.549, 8.026, 9.561], [-1.522, 2.724, 9.572], [-3.145, 0.018, 9.59], [-6.212, -0.003, 9.642], [-4.63, 2.677, 9.773], [-4.689, -2.719, 9.776], [-3.107, 5.416, 9.783], [-6.282, -3.678, 10.212], [-1.592, -0.796, 10.235], [-2.998, 1.794, 10.232], [-6.241, 1.777, 10.302], [-1.524, 4.472, 10.329], [-4.66, -0.876, 10.326], [-4.657, 4.48, 10.484], [-1.533, 0.838, 12.354], [-2.055, 3.447, 12.676], [-6.21, -0.058, 12.553], [-6.768, 2.656, 12.684], [-3.614, -0.952, 12.714], [-4.561, 4.456, 13.095], [-2.544, 6.196, 13.059], [-5.611, -2.724, 13.011], [-4.218, 1.74, 13.041], [-0.949, 4.482, 14.736], [-2.443, 0.017, 14.73], [-5.846, 3.412, 14.934], [-5.177, 0.819, 15.437], [-0.532, 1.733, 15.331], [-3.451, 5.459, 15.562], [-1.465, 7.176, 16.523], [-3.038, 2.723, 16.108], [-4.544, -1.829, 16.177], [-2.668, 0.058, 17.17], [-5.266, 3.736, 17.328], [-0.902, 4.335, 17.182], [-4.959, 1.083, 18.052], [-0.282, 1.888, 17.966], [-3.427, 5.557, 18.088], [-0.803, 7.804, 19.09], [-2.738, 2.636, 18.85], [-4.648, -1.406, 18.879], [-2.2, -0.015, 19.801], [-5.075, 4.131, 19.95], [-1.007, 4.908, 19.814]]}}], "notes_on_the_results": {"notes": ["the search could add or remove atoms at the chemical potentials given, as if from a reservoir, and the interface energy includes what that gained; had the two crystals been their only source, with pure elements left over, the same cells would give 2.21 J/m², or less if those elements reacted in turn"]}, "run_times": ["structure search with the learned potential PET-MAD, 2 runs (169 to 227 atoms): 976 to 1,260 s each on 16 vCPUs (AMD EPYC).", "r²SCAN relaxation in our DFT code, 2 runs (169 to 227 atoms): 219 to 315 s each on 16 vCPUs (AMD EPYC, Intel Xeon).", "r²SCAN single point in our DFT code (227 atoms): 2,226 s on 16 vCPUs (AMD EPYC).", "r²SCAN single point in our DFT code (169 atoms): 201 s on 16 vCPUs (Intel Xeon)."]}